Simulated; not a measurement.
{"what": "The passage of one Ti atom through monolayer 1H-WSe₂ with a vacancy of one W and three of its Se neighbours (cut from the upper face).", "series": ["Metals through monolayer 1H-WSe₂ with a vacancy of one W and three of its Se neighbours (cut from the upper face) (the metal changes)", "Ti through openings in monolayer 1H-WSe₂ (the opening changes)"], "method": "Plane-wave PAW DFT in our DFT code, with a smooth cutoff about 450 eV, Gaussian smearing of 0.01 eV, a dipole correction and a search for lower electronic states at each minimum and top. Structures, and every value that names no other method, are from r²SCAN+rVV10 on Γ alone, at its own lattice constant. The values of HSE06+rVV10, rev-vdW-DF2, RPBE are single points at those structures, and not their own minima or saddles. HSE06's rVV10 has our DFT code's own fitted damping. RPBE has no dispersion. VASP 6.6.1 repeated r²SCAN+rVV10's single points with its own PAW datasets, at 600 eV. Each value under energies includes the change that r²SCAN+rVV10 gave on a Γ-centred 3×3 k-mesh. The periodic cell is neutral, with one guest, and the sheet free-standing, with no substrate, metal film or field. Energies are static, with no zero-point or thermal terms, and with collinear spin and no spin–orbit coupling.", "search": "The learned potential PET-MAD-S 1.6 proposed the structures: it dropped the atom on up to ten spots of each face (or of one, where they're alike) and put it at 16 random places in the sheet, all within 2.5 Å of the defect's middle, and relaxed 15 ways through, of which 2 had their minima relaxed in DFT. The minima and tops given here were then relaxed in r²SCAN+rVV10, with every atom free and the cell fixed, the tops by a climbing elastic band. The atom was also dropped into the widest channel, and straight over the potential's best landing, in r²SCAN+rVV10 itself. The path is the lowest over all those hops, which may be joined through copies by symmetry. Hops that looked far lower than the highest weren't climbed. No path was tried on which the atom stays behind in place of one of the sheet's, so a lower route may exist. The landings and the path were chosen on the coarser k-mesh. In choosing the deepest minimum, one more within 0.15 eV of the lowest was also compared on the finer one.", "lab_check": "The barriers are unchecked, as we found no measured one for a metal's passage through a known opening. Against related measurements, mostly on supported sheets or bulk crystals, r²SCAN+rVV10 missed two of our marks. Taking a top under the free atom's energy plus 0.3 eV as passable, it gave 4 of 5 reported outcomes (3 of them inferred with DFT's help), but not the only one that was blocked, Au at bilayer silica. For K on graphene it gave a binding 46% (0.46 eV) stronger, and a height just over 7% lower, than those on graphite, against marks of 25% and 7%. It met our marks on 6 bond lengths in graphene's holes (1.2% off on average; 4 are EXAFS fits of N-doped carbon powders) and on adatoms' sites and magnetism (5 of 6 right, but not Co's site).", "known_errors": "The search can miss a lower path or minimum. A second one, with other random starts and twice the effort, moved 5 of 58 random cases' barriers by over 0.1 eV: one down by 0.4 eV (53%), and four up by 8 to 14%. Another learned potential led DFT to a barrier over 0.1 eV lower in 2 of 27 (by 4 to 5%), and to such a deeper minimum in 1 of 28 (by 7% of its binding). Cells about twice as large moved 10 barriers by 0.05 eV on average (1.5% of their mean, but 45% of the smallest), and their binding energies by up to 7%, though the cases that depend most on the k-mesh weren't among them. In 4 cases VASP, on the same structures, differed by up to 0.02 eV in the barrier (at most 8%) and up to 0.13 eV in the binding energy (29% of that one).", "definitions": "A minimum counts if the guest has pulled none of the sheet's atoms from its place and lies within 3.3 Å of the defect's axis, or else only where no other was found. A landing is the lowest such one that an atom dropped from that side relaxed into, which can lie within the sheet, or at which the proposed paths stopped at over 2.2 Å from the middle on that side, if the way from there has the same top. A barrier is the path's top over that landing, so it leaves out the energy to get away again afterwards. The binding energy is the free atom's and the empty sheet's, less that of the deepest minimum that counts, which needn't lie on the path. A height is over the sheet's middle plane, as that lies about the atom. The solid metal is hcp Ti.", "empty_sheet": {"cell": "W26Se51", "unstrained_lattice_constant_A": 3.299, "faces_are_alike": false, "widest_straight_channel_radius_to_the_nuclei_A": 1.76, "cell_moment_muB": {"r²SCAN+rVV10": 0.0, "HSE06+rVV10": 0.0, "rev-vdW-DF2": 0.0, "RPBE": 0.0, "r²SCAN+rVV10 in VASP": 0.0}, "highest_filled_and_lowest_empty_level_from_the_upper_vacuum_eV": {"r²SCAN+rVV10": [-5.17, -4.31], "HSE06+rVV10": [-5.39, -4.2]}, "about": "This is the lowest form that was found from starts near the plain cut. One whose atoms have hopped to other sites could be lower.", "largest_move_as_the_opening_relaxed_A": 2.64, "rebuilt": "Its lowest form that was found, which is used here, has moved one Se from a height of -1.7 to 0.9 Å."}, "free_atom_moment_muB": {"r²SCAN+rVV10": 4.0, "HSE06+rVV10": 2.0, "rev-vdW-DF2": 3.47, "RPBE": 3.67, "r²SCAN+rVV10 in VASP": 4.0}, "outcome": "In r²SCAN+rVV10 the cell's moment is 0 μB at the upper landing and 2 at the top, so the barrier assumes that the spin changes freely on the way. In r²SCAN+rVV10 the opening holds the atom 5.1 eV more tightly than the perfect sheet does, so getting away costs more than passing.", "energies": {"barrier_from_above_eV": {"r²SCAN+rVV10": 0.11, "HSE06+rVV10": 0.12, "rev-vdW-DF2": 0.12, "RPBE": 0.02, "r²SCAN+rVV10 in VASP": 0.11}, "barrier_from_below_eV": {"r²SCAN+rVV10": 0.0, "HSE06+rVV10": 0.0, "rev-vdW-DF2": 0.0, "RPBE": 0.0, "r²SCAN+rVV10 in VASP": 0.0}, "binding_energy_eV": {"r²SCAN+rVV10": 6.61, "HSE06+rVV10": 6.43, "rev-vdW-DF2": 7.02, "RPBE": 6.39, "r²SCAN+rVV10 in VASP": 6.6}, "top_over_the_free_atom_eV": {"r²SCAN+rVV10": -6.5, "HSE06+rVV10": -6.31, "rev-vdW-DF2": -6.9, "RPBE": -6.37, "r²SCAN+rVV10 in VASP": -6.49}, "deepest_minimum_over_the_solid_metal_eV": {"r²SCAN+rVV10": -1.73}, "top_over_the_solid_metal_eV": {"r²SCAN+rVV10": -1.62}, "deepest_minimum_over_an_adatom_on_the_perfect_sheet_eV": {"r²SCAN+rVV10": -5.06, "HSE06+rVV10": -5.06, "rev-vdW-DF2": -5.27, "RPBE": -5.21}, "top_over_an_adatom_on_the_perfect_sheet_eV": {"r²SCAN+rVV10": -4.96, "HSE06+rVV10": -4.95, "rev-vdW-DF2": -5.15, "RPBE": -5.19}}, "agreement": {"barrier_from_above": "The 4 functionals span 0.10 eV (91% of r²SCAN+rVV10's value), and agree on the sign.", "binding_energy": "The 4 functionals span 0.63 eV (10% of r²SCAN+rVV10's value), and agree on the sign.", "top_over_the_free_atom": "The 4 functionals span 0.59 eV (9% of r²SCAN+rVV10's value), and agree on the sign."}, "landing_from_above": {"height_A": 0.12, "nearest_neighbours_A": {"Se": [2.48, 2.48, 2.5], "W": [2.79, 2.79, 3.27, 3.28]}, "guest_hirshfeld_moment_muB": 0.0, "guest_bader_charge_e": 1.38, "largest_move_of_a_sheet_atom_A": 0.47, "cell_moment_muB": {"r²SCAN+rVV10": 0.0, "HSE06+rVV10": 0.0, "rev-vdW-DF2": 0.0, "RPBE": 0.0, "r²SCAN+rVV10 in VASP": 0.0}, "highest_filled_and_lowest_empty_level_from_the_upper_vacuum_eV": {"r²SCAN+rVV10": [-5.24, -4.71], "HSE06+rVV10": [-5.48, -4.58]}}, "landing_from_below": {"height_A": -0.2, "nearest_neighbours_A": {"Se": [2.44, 2.49, 2.49], "W": [3.08, 3.08, 3.26, 3.26, 3.3, 3.3]}, "guest_hirshfeld_moment_muB": 0.37, "guest_bader_charge_e": 1.39, "largest_move_of_a_sheet_atom_A": 0.87, "cell_moment_muB": {"r²SCAN+rVV10": 2.0, "HSE06+rVV10": 2.0, "rev-vdW-DF2": 2.0, "RPBE": 2.0, "r²SCAN+rVV10 in VASP": 2.0}, "highest_filled_and_lowest_empty_level_from_the_upper_vacuum_eV": {"r²SCAN+rVV10": [-5.34, -5.09], "HSE06+rVV10": [-5.56, -5.04]}}, "top_of_the_path": {"height_A": -0.2, "nearest_neighbours_A": {"Se": [2.44, 2.49, 2.49], "W": [3.08, 3.08, 3.26, 3.26, 3.3, 3.3]}, "guest_hirshfeld_moment_muB": 0.37, "guest_bader_charge_e": 1.39, "largest_move_of_a_sheet_atom_A": 0.87, "cell_moment_muB": {"r²SCAN+rVV10": 2.0, "HSE06+rVV10": 2.0, "rev-vdW-DF2": 2.0, "RPBE": 2.0, "r²SCAN+rVV10 in VASP": 2.0}, "highest_filled_and_lowest_empty_level_from_the_upper_vacuum_eV": {"r²SCAN+rVV10": [-5.34, -5.09], "HSE06+rVV10": [-5.56, -5.04]}, "energy_of_bending_the_sheet_alone_eV": 1.75}, "path": {"about": "From above to below, in r²SCAN+rVV10, without the finer mesh. Energies count from the landing from above, and the images' include the smearing's entropy.", "steps": [{"minimum_eV": 0.0, "height_A": 0.12, "nearest_neighbours_A": {"Se": [2.48, 2.48, 2.5], "W": [2.79, 2.79, 3.27, 3.28]}}, {"hop": "climbed", "top_eV": "at one of its ends", "images_height_A": [0.12, -0.06, -0.14, -0.17, -0.2], "images_eV": [0.0, 0.02, 0.01, 0.02, 0.1], "images_cell_moment_muB": [0.0, 0.0, 2.0, 2.0, 2.0]}, {"minimum_eV": 0.1, "height_A": -0.2, "nearest_neighbours_A": {"Se": [2.44, 2.49, 2.49], "W": [3.08, 3.08, 3.26, 3.26, 3.3, 3.3]}}], "crosses_this_far_from_the_axis_A": 0.4, "higher_paths_tops_eV": [1.37, 1.37]}, "structures": {"about": "Cartesian positions in Å, from r²SCAN+rVV10, of the guest and of 24 of the sheet's atoms about its way.", "cell": [[14.846, 8.572, 0.0], [-14.846, 8.572, 0.0], [0.0, 0.0, 17.0]], "empty": ["W 3.30 0.01 -0.01", "Se 4.90 -0.91 1.67", "Se 4.91 -0.97 -1.68", "Se -3.05 1.76 1.53", "Se -3.29 1.90 -1.81", "Se 1.18 -0.68 0.91", "W -1.62 2.91 -0.21", "Se 0.07 1.68 -1.38", "Se -1.61 4.69 1.58", "W 1.68 2.93 -0.11", "Se 3.20 1.92 1.63", "Se 3.30 1.84 -1.72", "Se 1.62 4.75 1.62", "W -1.69 -2.92 -0.11", "Se -0.06 -3.73 1.63", "Se 0.05 -3.77 -1.72", "W 1.64 -2.86 -0.01", "Se 3.24 -3.79 1.67", "Se 3.29 -3.77 -1.68", "Se -3.30 -3.78 1.62", "Se -3.30 -3.86 -1.76", "Se -4.87 -0.95 1.58", "W -3.34 -0.05 -0.21", "Se -1.42 -0.90 -1.38"], "landing_from_above": ["Ti -0.51 0.29 0.05", "W 3.30 0.01 0.06", "Se 4.92 -0.90 1.72", "Se 4.89 -0.96 -1.64", "Se -2.97 1.71 1.52", "Se -3.30 1.90 -1.83", "Se 1.37 -0.79 1.30", "W -1.56 2.86 -0.23", "Se 0.05 1.81 -1.83", "Se -1.60 4.66 1.55", "W 1.55 2.84 -0.10", "Se 3.18 1.95 1.64", "Se 3.25 1.84 -1.68", "Se 1.57 4.71 1.59", "W -1.68 -2.76 -0.10", "Se -0.10 -3.73 1.64", "Se 0.04 -3.73 -1.68", "W 1.65 -2.86 0.06", "Se 3.24 -3.81 1.72", "Se 3.28 -3.75 -1.64", "Se -3.29 -3.72 1.59", "Se -3.26 -3.81 -1.74", "Se -4.84 -0.94 1.55", "W -3.26 -0.08 -0.23", "Se -1.55 -0.94 -1.84"], "landing_from_below": ["Ti 0.07 -0.04 -0.15", "W 3.15 -0.05 0.04", "Se 4.86 -0.90 1.69", "Se 4.83 -0.96 -1.63", "Se -3.03 1.75 1.53", "Se -3.28 1.89 -1.80", "Se 1.41 -0.81 1.74", "W -1.56 2.83 -0.21", "Se 0.06 1.82 -1.82", "Se -1.59 4.65 1.55", "W 1.60 2.84 -0.13", "Se 3.19 1.91 1.61", "Se 3.27 1.81 -1.69", "Se 1.61 4.69 1.58", "W -1.66 -2.80 -0.13", "Se -0.06 -3.72 1.61", "Se 0.07 -3.74 -1.69", "W 1.61 -2.70 0.04", "Se 3.21 -3.76 1.69", "Se 3.24 -3.70 -1.63", "Se -3.26 -3.74 1.58", "Se -3.26 -3.83 -1.76", "Se -4.82 -0.95 1.55", "W -3.23 -0.06 -0.21", "Se -1.54 -0.96 -1.82"], "top_of_the_path": ["Ti 0.07 -0.04 -0.15", "W 3.15 -0.05 0.04", "Se 4.86 -0.90 1.69", "Se 4.83 -0.96 -1.63", "Se -3.03 1.75 1.53", "Se -3.28 1.89 -1.80", "Se 1.41 -0.81 1.74", "W -1.56 2.83 -0.21", "Se 0.06 1.82 -1.82", "Se -1.59 4.65 1.55", "W 1.60 2.84 -0.13", "Se 3.19 1.91 1.61", "Se 3.27 1.81 -1.69", "Se 1.61 4.69 1.58", "W -1.66 -2.80 -0.13", "Se -0.06 -3.72 1.61", "Se 0.07 -3.74 -1.69", "W 1.61 -2.70 0.04", "Se 3.21 -3.76 1.69", "Se 3.24 -3.70 -1.63", "Se -3.26 -3.74 1.58", "Se -3.26 -3.83 -1.76", "Se -4.82 -0.95 1.55", "W -3.23 -0.06 -0.21", "Se -1.54 -0.96 -1.82"]}, "run_times": ["relaxation with r²SCAN+rVV10 in our DFT code (3 atoms): 8 s on 8 vCPUs (AMD EPYC).", "starting structures, relaxed by the learned potential PET-MAD-S 1.6 (77 atoms): 71 s on 4 vCPUs (AMD EPYC).", "r²SCAN+rVV10 relaxations in our DFT code, with searches for lower electronic states, 36 runs (77 to 78 atoms): 154 to 2,572 s each on 16 vCPUs (AMD EPYC, Intel Xeon).", "a search for resting places and paths, by the learned potential PET-MAD-S 1.6 (78 atoms): 1,084 s on 8 vCPUs (AMD EPYC).", "r²SCAN+rVV10 climbing elastic band in our DFT code, with a search for lower electronic states at its top, 5 runs (78 atoms): 1,237 to 6,008 s each on 16 vCPUs (AMD EPYC, Intel Xeon).", "single points in our DFT code, with searches for lower electronic states, by r²SCAN+rVV10, rev-vdW-DF2, RPBE, 5 runs (1 to 78 atoms): 459 to 2,728 s each on 16 vCPUs (AMD EPYC, Intel Xeon, Intel Xeon 6975P-C).", "HSE06+rVV10 single point in our DFT code, started from r²SCAN+rVV10's, with searches for lower electronic states, 2 runs (77 to 78 atoms): 62 to 77 s each on one H200.", "HSE06+rVV10 single point in our DFT code, started from r²SCAN+rVV10's, with searches for lower electronic states (78 atoms): 9,140 s on 16 vCPUs (Intel Xeon).", "single points in our DFT code, with searches for lower electronic states, by r²SCAN+rVV10 (77 atoms): 2,107 s on 16 vCPUs (Intel Xeon).", "HSE06+rVV10 single point in our DFT code, started from r²SCAN+rVV10's, with searches for lower electronic states (1 atoms): 15 s on one H100.", "r²SCAN+rVV10 single points of the free atom in our DFT code, from 2 starts of its spin, with searches for lower electronic states (1 atoms): 104 s on 8 vCPUs (AMD EPYC).", "rev-vdW-DF2 single points of the free atom in our DFT code, from 2 starts of its spin, with searches for lower electronic states (1 atoms): 72 s on 8 vCPUs (AMD EPYC).", "RPBE single points of the free atom in our DFT code, from 2 starts of its spin, with searches for lower electronic states (1 atoms): 42 s on 8 vCPUs (AMD EPYC).", "HSE06+rVV10 single points of the free atom in our DFT code, from 2 starts of its spin, with searches for lower electronic states (1 atoms): 213 s on 8 vCPUs (AMD EPYC).", "r²SCAN+rVV10 relaxation of the solid metal in our DFT code (2 atoms): 10 s on 8 vCPUs (AMD EPYC)."]}